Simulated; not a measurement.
{"material": "amorphous SiO₂/largely crystalline HfO₂ with an oxide layer of 75% Sc and 25% In", "family": "dipole layers between amorphous silica and largely crystalline hafnia", "design": {"dopant": "Sc", "codopant": "In", "share": 25}, "added_cations_1e14_per_cm2": {"In": 1.81, "Sc": 5.44}, "method": "Learned potentials made this structure. NEP89 quenched the two films, and PET-MAD relaxed them, and then, with every mass set to 25 u, melted the middle of the stack at 5000 K, held it at 3200 K for 4.5 ps, cooled it to 1400 K in 9 ps and then to 100 K, and relaxed it. r²SCAN at 500 eV (PAW, Γ point, dipole correction) then relaxed it for up to 12 steps, towards 0.12 eV/Å. Atoms tagged 0 stayed where the potentials put them, and those tagged 2 moved as one body. The undoped stacks' and crystalline oxides' values were calculated beforehand in the DFT code, with the same PAW files. A threshold shift is the vacuum step of a blank, which is the same stack with a layer of HfO₂, less this stack's.", "check_against_measurements": "This method missed its check: for six elements, differences between mean shifts were 0.32 V off, where 0.25 was allowed and predicting no change gives 0.44. That supports a large change's direction, and not its size. The other quantities are unchecked. No measured shift was compared for In. Measured with Sc alone, in other stacks: −0.05 V for a whole film of its oxide, with fixed charge taken out (Adachi et al., ECS Transactions 11(4), 157, 2007).", "limits": "There is no silicon channel, gate metal or fixed charge, and the layer was put at the interface by hand. The potentials have no explicit long-range electrostatics. PET-MAD's energies favour large dipoles more than r²SCAN's do, so it probably exaggerates differences between layers. The slab's free faces can set its gap. The melt's height is fixed by an assumed volume for each oxide, which the added thickness mostly repeats.", "note": "This is one small glass. Its step scatters from glass to glass by 0.6 to 1.2 V, depending on the layer, so only the mean of many is a prediction. A state's shares are as the DFT code divides it among the atoms, and another division would give other shares.", "zero_of_the_shifts": "The blank only adds HfO₂ to HfO₂, which should shift nothing, yet its vacuum step lies 0.26 ± 0.05 V from that of the stack with no layer, for an unknown cause. So the zero of these shifts is unsure by about that much, and those from the blank were mostly more negative than the measured ones. This layer's mean shift is negative from the blank and positive from the stack with no layer, so the calculation doesn't show which way it moves a threshold.", "threshold_shift_of_all_cells_V": {"mean": -0.006, "standard_error": 0.071, "cells": 124, "mean_from_the_stack_with_no_layer": 0.261}, "r2SCAN": {"vacuum_step_hafnia_less_silica_eV": -1.948, "slab_gap_eV": 3.707, "highest_filled_state_shares": {"Si": 0.0, "O": 0.94, "Hf": 0.04, "Sc": 0.01, "In": 0.01}, "lowest_empty_state_shares": {"Si": 0.02, "O": 0.5, "Hf": 0.09, "Sc": 0.08, "In": 0.32}, "threshold_shift_V": 0.708, "largest_force_left_eV_per_angstrom": 0.075, "dopants": {"In": {"effective_coordination_number": 5.11, "oxygen_bond_angstrom": 2.135, "share_of_its_oxygens_on_Si": 0.27, "share_of_its_oxygens_on_Hf": 0.82}, "Sc": {"effective_coordination_number": 4.66, "oxygen_bond_angstrom": 2.05, "share_of_its_oxygens_on_Si": 0.39, "share_of_its_oxygens_on_Hf": 0.65}}, "Si_O_Si_bridges": 42, "oxygens_on_one_Si": 12, "O_O_bonds": 0}, "structure_from_the_learned_potentials": {"cell_angstrom": [10.5, 10.5, 29.0], "elements": "Si Si O O O O Si Si O Si Si Si O O Si O O O O O Si Si Si O Si Si O O Si Si O Si O O O O O Si Si O O O O O O O O O O O Si O Si O O O Si O O O Si O O O O O O O O Si Si O O O O O Hf Hf Hf O O O Hf O O O O O Hf O Hf O Hf O O O O Hf O O Hf O Hf Hf Hf O O Hf Hf O Hf O O O O O Hf O O O O O Hf Hf Hf O Hf O Hf O O O O O O Hf O O O O O Hf O Hf O Sc O O Sc O O O Sc In O In O Sc O O Sc O Sc O", "tags": "11101110100010000010101010011111000100001110011001001010010111100110010111211111121212222121212112221222111211222212111221212112221111222222112111111111111111111111", "positions_angstrom": [[3.824, 7.616, 12.566], [8.051, 1.112, 9.334], [1.829, 5.807, 9.761], [2.651, 1.291, 7.379], [9.435, 8.842, 12.65], [7.832, 6.842, 12.73], [10.063, 10.021, 13.558], [8.625, 1.405, 6.27], [6.643, 4.203, 14.393], [2.862, 2.906, 7.31], [1.826, 6.92, 8.663], [10.411, 3.842, 6.22], [3.03, 4.433, 11.341], [6.499, 3.457, 7.543], [7.624, 4.631, 7.587], [4.256, 3.054, 6.388], [7.015, 5.874, 6.763], [8.949, 10.359, 5.847], [8.591, 5.647, 16.228], [7.37, 8.236, 5.722], [2.655, 1.24, 11.462], [3.783, 0.12, 7.417], [3.854, 3.594, 10.224], [3.461, 9.398, 6.386], [7.939, 8.292, 12.064], [7.291, 8.768, 8.928], [8.755, 1.414, 7.913], [0.727, 9.882, 14.716], [10.318, 1.606, 11.341], [6.894, 3.942, 10.202], [1.321, 1.969, 10.829], [1.915, 5.618, 11.351], [2.096, 7.242, 5.516], [6.136, 8.044, 8.038], [7.091, 1.838, 5.784], [2.386, 6.835, 12.307], [9.135, 4.276, 7.133], [0.604, 6.722, 6.004], [6.324, 7.329, 6.574], [3.176, 3.6, 8.768], [4.815, 6.541, 13.264], [3.783, 8.822, 13.673], [7.252, 2.392, 9.879], [7.843, 4.937, 9.151], [9.776, 2.42, 5.638], [7.701, 8.194, 10.417], [1.78, 8.335, 9.478], [1.421, 3.504, 6.803], [3.222, 7.095, 7.839], [0.364, 5.325, 11.727], [3.409, 7.758, 6.361], [8.639, 8.682, 7.969], [6.158, 3.275, 13.131], [4.869, 7.239, 5.852], [4.091, 8.182, 11.009], [10.0, 7.893, 5.739], [8.78, 8.806, 6.32], [2.518, 10.194, 11.106], [7.026, 10.352, 9.176], [4.518, 3.495, 13.373], [10.428, 4.141, 12.719], [5.316, 4.219, 9.946], [3.898, 2.061, 10.803], [5.224, 0.85, 7.192], [3.758, 9.966, 8.878], [6.91, 4.003, 11.846], [6.884, 9.326, 12.714], [0.204, 5.249, 5.383], [0.657, 6.54, 7.621], [3.088, 9.108, 10.08], [5.748, 2.313, 6.671], [9.301, 0.858, 10.344], [9.652, 2.978, 11.89], [3.93, 2.152, 18.678], [7.899, 2.504, 23.611], [6.188, 2.609, 19.974], [7.221, 6.045, 17.646], [2.417, 2.683, 17.375], [7.603, 9.511, 18.151], [3.131, 4.499, 18.538], [9.218, 0.134, 17.554], [2.649, 6.008, 23.605], [10.144, 7.92, 19.463], [10.341, 2.507, 23.554], [8.993, 2.26, 19.442], [7.901, 6.002, 23.606], [2.643, 9.508, 23.609], [10.295, 7.759, 21.597], [9.046, 7.756, 23.184], [1.098, 5.72, 15.979], [6.459, 9.504, 22.084], [0.972, 2.446, 20.008], [9.047, 0.753, 23.186], [8.437, 4.65, 18.709], [7.572, 4.25, 21.795], [3.856, 9.77, 19.286], [6.092, 6.431, 15.819], [3.793, 0.755, 23.184], [5.045, 0.754, 21.599], [7.574, 0.751, 21.798], [2.782, 2.79, 14.312], [5.046, 7.753, 21.597], [3.793, 7.757, 23.181], [3.795, 4.256, 23.186], [10.351, 0.688, 19.376], [6.321, 9.496, 19.92], [3.404, 3.983, 15.887], [1.21, 6.009, 22.078], [7.617, 2.721, 18.064], [6.118, 4.175, 17.745], [6.459, 6.003, 22.083], [7.573, 7.755, 21.796], [5.045, 4.254, 21.601], [10.296, 0.755, 21.598], [1.038, 9.512, 19.937], [10.342, 6.008, 23.551], [10.24, 4.369, 15.921], [6.609, 0.878, 18.079], [1.257, 0.84, 17.781], [2.323, 7.759, 21.79], [2.324, 0.758, 21.793], [3.246, 7.36, 18.612], [6.458, 2.501, 22.084], [4.882, 4.15, 19.36], [1.207, 9.508, 22.079], [0.567, 5.976, 19.815], [5.14, 0.795, 19.483], [10.337, 9.508, 23.554], [1.21, 2.507, 22.081], [2.648, 2.508, 23.61], [0.153, 0.62, 12.554], [6.677, 9.592, 15.928], [0.684, 3.925, 17.823], [5.841, 6.002, 19.731], [5.084, 9.504, 23.552], [9.046, 4.252, 23.182], [5.09, 2.504, 23.558], [5.092, 6.008, 23.557], [7.894, 9.504, 23.617], [2.324, 4.257, 21.795], [3.428, 9.133, 16.369], [10.184, 4.026, 19.542], [10.296, 4.253, 21.596], [4.867, 7.924, 19.493], [6.47, 1.74, 13.325], [7.007, 0.084, 14.155], [3.136, 1.386, 15.767], [6.008, 7.959, 17.832], [2.73, 10.134, 14.727], [8.974, 9.614, 19.733], [0.944, 2.627, 15.664], [8.445, 7.532, 18.373], [5.22, 8.33, 15.892], [4.731, 5.161, 14.803], [0.774, 7.977, 17.86], [1.827, 6.043, 17.854], [9.5, 4.614, 13.969], [10.167, 1.031, 16.076], [1.321, 3.664, 13.351], [2.835, 1.167, 13.091], [2.299, 9.29, 18.068], [8.875, 2.682, 16.529], [7.798, 5.795, 14.32], [8.961, 0.298, 14.502]]}, "structure_after_r2SCAN": {"cell_angstrom": [10.5, 10.5, 29.0], "elements": "Si Si O O O O Si Si O Si Si Si O O Si O O O O O Si Si Si O Si Si O O Si Si O Si O O O O O Si Si O O O O O O O O O O O Si O Si O O O Si O O O Si O O O O O O O O Si Si O O O O O Hf Hf Hf O O O Hf O O O O O Hf O Hf O Hf O O O O Hf O O Hf O Hf Hf Hf O O Hf Hf O Hf O O O O O Hf O O O O O Hf Hf Hf O Hf O Hf O O O O O O Hf O O O O O Hf O Hf O Sc O O Sc O O O Sc In O In O Sc O O Sc O Sc O", "tags": "11101110100010000010101010011111000100001110011001001010010111100110010111211111121212222121212112221222111211222212111221212112221111222222112111111111111111111111", "positions_angstrom": [[3.989, 7.569, 12.493], [8.037, 1.113, 9.322], [1.92, 5.803, 9.748], [2.651, 1.291, 7.379], [9.502, 8.969, 12.398], [8.063, 6.821, 12.587], [10.044, 10.103, 13.402], [8.625, 1.405, 6.27], [6.56, 4.08, 14.384], [2.862, 2.906, 7.31], [1.826, 6.92, 8.663], [10.411, 3.842, 6.22], [3.009, 4.387, 11.337], [6.499, 3.457, 7.543], [7.624, 4.631, 7.587], [4.256, 3.054, 6.388], [7.015, 5.874, 6.763], [8.949, 10.359, 5.847], [8.444, 5.677, 15.983], [7.37, 8.236, 5.722], [2.658, 1.204, 11.35], [3.783, 0.12, 7.417], [3.86, 3.58, 10.211], [3.461, 9.398, 6.386], [8.037, 8.279, 11.96], [7.291, 8.768, 8.928], [8.755, 1.414, 7.913], [0.726, 9.903, 14.514], [10.312, 1.684, 11.195], [6.901, 3.948, 10.199], [1.334, 1.875, 10.657], [1.97, 5.643, 11.34], [2.096, 7.242, 5.516], [6.136, 8.044, 8.038], [7.091, 1.838, 5.784], [2.526, 6.817, 12.311], [9.135, 4.276, 7.133], [0.604, 6.722, 6.004], [6.324, 7.329, 6.574], [3.176, 3.6, 8.768], [4.987, 6.46, 13.13], [3.965, 8.758, 13.644], [7.246, 2.394, 9.883], [7.843, 4.937, 9.151], [9.776, 2.42, 5.638], [7.721, 8.152, 10.357], [1.784, 8.324, 9.492], [1.421, 3.504, 6.803], [3.222, 7.095, 7.839], [0.39, 5.513, 11.696], [3.409, 7.758, 6.361], [8.639, 8.682, 7.969], [6.092, 3.224, 13.067], [4.869, 7.239, 5.852], [4.175, 8.164, 10.945], [10.0, 7.893, 5.739], [8.78, 8.806, 6.32], [2.551, 10.127, 11.125], [7.026, 10.352, 9.176], [4.453, 3.439, 13.296], [10.344, 4.238, 12.503], [5.318, 4.219, 9.956], [3.914, 2.024, 10.728], [5.224, 0.85, 7.192], [3.758, 9.966, 8.878], [6.903, 4.031, 11.854], [6.908, 9.2, 12.654], [0.204, 5.249, 5.383], [0.657, 6.54, 7.621], [3.119, 9.073, 10.06], [5.748, 2.313, 6.671], [9.294, 0.819, 10.305], [9.681, 3.149, 11.493], [3.766, 2.22, 18.454], [7.702, 2.561, 23.343], [6.02, 2.658, 19.716], [7.074, 6.094, 17.421], [2.221, 2.749, 17.221], [7.415, 9.551, 17.889], [2.943, 4.563, 18.341], [9.028, 0.214, 17.333], [2.452, 6.066, 23.337], [9.975, 7.976, 19.193], [10.144, 2.564, 23.286], [8.808, 2.323, 19.197], [7.704, 6.06, 23.338], [2.445, 9.565, 23.341], [10.097, 7.816, 21.33], [8.848, 7.813, 22.916], [0.94, 5.787, 15.705], [6.262, 9.561, 21.816], [0.8, 2.509, 19.728], [8.849, 0.81, 22.918], [8.245, 4.695, 18.477], [7.375, 4.308, 21.527], [3.684, 9.824, 19.045], [5.968, 6.446, 15.633], [3.596, 0.812, 22.916], [4.848, 0.811, 21.332], [7.377, 0.808, 21.53], [2.629, 2.809, 14.18], [4.848, 7.81, 21.329], [3.596, 7.814, 22.913], [3.598, 4.313, 22.918], [10.139, 0.735, 19.13], [6.147, 9.556, 19.657], [3.224, 4.024, 15.742], [1.012, 6.066, 21.81], [7.45, 2.766, 17.794], [5.937, 4.214, 17.477], [6.262, 6.06, 21.815], [7.376, 7.812, 21.528], [4.848, 4.311, 21.333], [10.099, 0.812, 21.33], [0.857, 9.566, 19.676], [10.145, 6.065, 23.283], [10.093, 4.426, 15.649], [6.429, 0.939, 17.808], [1.058, 0.892, 17.555], [2.126, 7.816, 21.522], [2.127, 0.815, 21.525], [3.056, 7.407, 18.38], [6.261, 2.558, 21.816], [4.718, 4.2, 19.105], [1.009, 9.565, 21.811], [0.383, 6.039, 19.567], [4.971, 0.849, 19.215], [10.14, 9.565, 23.286], [1.012, 2.564, 21.813], [2.451, 2.565, 23.342], [0.04, 0.882, 12.562], [6.57, 9.594, 15.762], [0.502, 4.023, 17.577], [5.68, 6.049, 19.485], [4.887, 9.561, 23.284], [8.849, 4.309, 22.914], [4.893, 2.561, 23.29], [4.894, 6.065, 23.289], [7.697, 9.561, 23.349], [2.127, 4.314, 21.527], [3.327, 9.169, 16.189], [9.995, 4.084, 19.285], [10.098, 4.31, 21.328], [4.688, 7.98, 19.226], [6.412, 1.682, 13.146], [6.95, 0.037, 14.006], [2.976, 1.4, 15.614], [5.838, 7.985, 17.597], [2.709, 10.156, 14.538], [8.792, 9.657, 19.489], [0.825, 2.681, 15.475], [8.293, 7.592, 18.099], [5.078, 8.341, 15.614], [4.669, 5.084, 14.723], [0.601, 8.043, 17.591], [1.657, 6.101, 17.587], [9.33, 4.576, 13.724], [10.063, 1.088, 15.899], [1.183, 3.664, 13.172], [2.784, 1.187, 12.978], [2.125, 9.356, 17.829], [8.762, 2.737, 16.309], [7.612, 5.765, 14.095], [8.89, 0.229, 14.387]]}, "run_times": ["melt and quench of 2 cells with the learned potential PET-MAD, 64 runs (164 atoms): 2,433 to 5,319 s each on 4 vCPUs (AMD EPYC, Intel Xeon).", "r²SCAN relaxation, 126 runs (164 atoms): 102 to 1,076 s each on 16 vCPUs (AMD EPYC, Intel Xeon).", "HSE06 single point, 4 runs (164 atoms): 652 to 1,494 s each on 16 vCPUs (AMD EPYC, Intel Xeon)."]}